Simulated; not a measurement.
{"material": "amorphous Ta₆₂B₂₆N₆Nb₆", "nominal_atomic_percent": {"B": 26.0, "N": 6.0, "Nb": 6.0, "Ta": 62.0}, "how_its_cells_were_made": "The learned potential PET-MAD-S 1.6 cooled 6 melts of about 100 atoms (starting temperature 4500 K) at 120 K/ps, with its pressure corrected to DFT's, to 45% of their starting temperature, and then to 300 K in a few ps. VASP, in r²SCAN at one k-point, without spin, then relaxed each glass's atoms and volume at 0 K. Springs keep nitrogen atoms from pairing while a cell is hot, so a real melt might lose that nitrogen as gas. So fast a quench leaves more disorder than a real glass has, and the composition may really crystallise or unmix.", "cells": 6, "density": {"method": "The volume that VASP's r²SCAN gave after the learned potential's quench.", "known_error": "Against 31 measured amorphous metals it was 3% high on average, and its root-mean-square error in a change was 9%.", "g_per_cm3": 14.0}, "resistivity": {"method": "Calculated by the Kubo–Greenwood formula, in r²SCAN without spin, by our plane-wave PAW DFT code, at 500 eV on a shifted 3×3×3 mesh. The formula's delta function is broadened to a half-width of 0.1 eV at 1/e of its height. The cells' conductivities are averaged over the axes and then over the cells. The structure is VASP's relaxed one, with no thermal motion, so the temperature enters only by the Fermi function. Spin–orbit coupling, localisation beyond the cell, and a real sample's impurities, voids and surfaces are left out.", "known_error": "It narrowly missed our bar on 93 measured amorphous metals with under 40% of Mn, Fe and Co. It was about 10% low on average, and the root-mean-square error of the logarithm was 26% (32% among films), against 53% for one constant. By a split made afterwards, the 71 that are based on transition metals give 21% against 28%, with 83% of clearly different pairs in the right order, where our bar is 85%. All ten that measure over 300 µΩ cm came out at 0.4 to 0.7 of that. Only one of the 93 held nitrogen, and none was a boride or phosphide of an early transition metal.", "numerical_tests": "In tests on other cells, a 4×4×4 mesh moved seven resistivities by −2 to +7%. In PBEsol, 200 atoms moved three glasses' by about 1%, and raised a better conductor's by 19%. Our own sum on VASP's matrix elements agreed within 3% in three cells, in r²SCAN and PBEsol.", "cautions": ["Some of these results are doubtful; see the notes after them."], "at_300_k_microohm_cm": 195.0, "its_standard_error_over_the_cells": 6.0, "by_cell_microohm_cm": {"1": 209.0, "2": 173.0, "3": 186.0, "4": 196.0, "5": 198.0, "6": 214.0}, "at_other_broadenings_microohm_cm": {"0.05 eV": 207.0, "0.2 eV": 186.0, "0.4 eV": 177.0}, "notes_on_the_results": {"cautions": ["In cells 1, 4 and 6, the program found no broadening at which the conductivity is level at 300 K.", "Among the checked alloys that were calculated at 100 to 200 µΩ cm, one constant did as well as this method (22%), so a small difference from another such alloy may not be real."]}}, "thermal_conductivity": {"method": "The electrons' part is from the same Kubo–Greenwood sums, in r²SCAN without spin, by our plane-wave PAW DFT code. The vibrations' part is by the harmonic theory of Allen and Feldman, in r²SCAN without spin, by our plane-wave PAW DFT code. That relaxed the atoms of cells 1 and 2 again, and found the force constants by perturbation theory, at 500 eV and Γ with the levels smeared by 0.2 eV. They were interpolated to 4×4×4 wavevectors, and the theory's delta function was given a standard deviation of 0.55 meV. The structure is frozen at every temperature. Anharmonicity and the long free paths of sound waves are left out.", "known_error": "It failed our check on 17 totals from laboratories, with a root-mean-square error of the logarithm of 44%, against 42% for a guess from one resistivity for all. Without one paper's three Fe–Sn films, whose values are indirect, those are 27 and 39%. By a split made afterwards, the seven non-magnetic ones, all bulk glasses of Zr or Pd, give 9 and 15%, but are too few to judge by. The electrons' part has the resistivity's error. In five non-magnetic glasses the vibrations' part was 0.4 to 0.8 of what the measured total leaves after the Wiedemann–Franz law. Only room temperature was compared.", "total_at_300_k_w_per_m_k": 4.31, "electrons_part_at_300_k_w_per_m_k": 3.83, "their_lorenz_number_v2_per_k2": 2.49e-08, "vibrations_part_at_300_k_w_per_m_k": 0.49, "total_by_temperature_w_per_m_k": {"100 K": 1.64, "150 K": 2.32, "200 K": 2.99, "250 K": 3.65, "300 K": 4.31, "400 K": 5.65, "500 K": 6.99, "600 K": 8.34}}, "thermopower": {"method": "The same Kubo–Greenwood sums, in r²SCAN without spin, by our plane-wave PAW DFT code.", "known_error": "It isn't converged in the mesh or the broadening, and halving or doubling that flipped its sign in about a third of 270 alloys. In three papers' nine glasses, eight of them based on Ca or Ga, its sign was right, and its root-mean-square error was 4 µV/K, against 6 for guessing zero. It didn't follow their changes with composition.", "at_300_k_microvolt_per_k": 0.9, "its_standard_error_over_the_cells": 1.0, "at_other_broadenings_microvolt_per_k": {"0.05 eV": -1.5, "0.2 eV": 1.0}}, "density_of_states": {"method": "Our sums over the same levels, in r²SCAN without spin, by our plane-wave PAW DFT code, each broadened by exp(−x²/s²) with s = 0.15 eV, and counting both spins.", "known_error": "It wasn't checked against measurements. A measured Sommerfeld coefficient is larger than the bare one, by the electrons' coupling to vibrations and spins.", "at_the_fermi_level_per_ev_and_atom": 0.49, "bare_sommerfeld_coefficient_mj_per_k2_and_mole_of_atoms": 1.2, "by_depth_below_the_fermi_level_per_ev_and_atom": {"0.5 eV": 0.63, "1 eV": 0.75, "1.5 eV": 0.83, "2 eV": 0.83, "2.5 eV": 0.8, "3 eV": 0.71, "3.5 eV": 0.59, "4 eV": 0.48, "4.5 eV": 0.39, "5 eV": 0.36, "5.5 eV": 0.29, "6 eV": 0.27, "6.5 eV": 0.33, "7 eV": 0.26, "7.5 eV": 0.15, "8 eV": 0.19}}, "thermodynamics": {"method": "Our harmonic sums over the modes of cells 1 and 2, in r²SCAN without spin, by our plane-wave PAW DFT code, at constant volume and with no part for electrons or spins.", "known_error": "They weren't checked against measurements. They leave out anharmonicity, expansion, the glass transition and the configurational entropy.", "heat_capacity_j_per_g_k": {"100 K": 0.105, "150 K": 0.133, "200 K": 0.152, "250 K": 0.165, "300 K": 0.174, "400 K": 0.185, "500 K": 0.192, "600 K": 0.196}, "vibrational_entropy_at_300_k_j_per_k_and_mole_of_atoms": 28.6, "zero_point_energy_mev_per_atom": 48.8}, "run_times": ["r²SCAN ground state and Kubo–Greenwood sums in our DFT code, 6 runs (100 atoms): 177 to 272 s each on 16 vCPUs (AMD EPYC).", "r²SCAN relaxation, perturbation theory and Allen–Feldman sums in our DFT code, 2 runs (100 atoms): 520 to 536 s each on 16 vCPUs (AMD EPYC)."]}